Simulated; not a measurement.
{"formula": "HfPd4Au5", "space_group": "P-1", "property": "Mössbauer parameters", "of": {"nucleus": "197Au"}, "method": {"name": "r²SCAN", "program": "dft", "known_error": "Those of linear gold(I) were 11 to 38% too small, and those of square-planar gold(III) up to 1.9 mm/s off, most of all where the measured one is near zero."}, "notes": ["Spin–orbit coupling is left out, which can move the gradients at and beside Hf and Au. In our tests it moved some heavy elements' by next to nothing, and Bi's in Bi₂Se₃ by over half."], "values": {"sites": {"Au1": {"isomer_shift_mm_per_s": null, "quadrupole_splitting_mm_per_s": 1.84, "Vzz_1e21_V_per_m2": 17.0, "asymmetry": 0.35, "Vzz_axis": "towards a neighbouring Hf"}, "Au2": {"isomer_shift_mm_per_s": null, "quadrupole_splitting_mm_per_s": 0.72, "Vzz_1e21_V_per_m2": 6.31, "asymmetry": 0.7, "Vzz_axis": "along its bonds to Au and Hf"}, "Au3": {"isomer_shift_mm_per_s": null, "quadrupole_splitting_mm_per_s": 0.98, "Vzz_1e21_V_per_m2": 8.79, "asymmetry": 0.59, "Vzz_axis": "at 50° to its shortest bond (to Pd)"}}}, "structure": {"cell": {"a": 4.903, "b": 5.766, "c": 6.4, "alpha": 76.32, "beta": 75.04, "gamma": 75.07}, "sites": [["Hf", "1a", 0, 0, 0], ["Pd", "2i", 0.1951, 0.2921, 0.6092], ["Pd", "2i", 0.3949, 0.1003, 0.1991], ["Au", "1c", 0, 0.5, 0], ["Au", "2i", 0.2048, 0.8008, 0.599], ["Au", "2i", 0.3973, 0.6065, 0.1998]], "relaxed_in": "r²SCAN", "starting_structure": "a calculated one from the Alexandria database"}, "ground_state": {"method": "r²SCAN", "program": "dft", "energy_above_hull_meV_per_atom": 37, "magnetic_order": "none"}, "notes_on_the_results": {"notes": ["The parameters are for atoms at rest. Velocities are for the γ ray of 77.3 keV. The splitting has the sign of eQVzz, for the ground level's tabulated quadrupole moment Q of +547 mb (Stone, IAEA, INDC(NDS)-0833, 2021). A site's number counts its element's sites in the structure's order.", "At Au1 the isomer shift comes out as +1.51 mm/s.", "At Au2 the isomer shift comes out as +1.40 mm/s.", "At Au3 the isomer shift comes out as +1.11 mm/s.", "By Löwdin's projections in the DFT code, Au1's d orbitals hold 9.66 electrons, and dxy + dx²−y² − (dxz + dyz)/2 − dz² is +0.09, with z along the axis of Vzz; Au2's d orbitals hold 9.70 electrons, and dxy + dx²−y² − (dxz + dyz)/2 − dz² is +0.06, with z along the axis of Vzz; Au3's d orbitals hold 9.71 electrons, and dxy + dx²−y² − (dxz + dyz)/2 − dz² is +0.05, with z along the axis of Vzz. These counts move charge from anions to cations, so they compare only between sites with like neighbours, and to about 0.03 electron. A positive imbalance makes Vzz more positive, but uneven p orbitals, which aren't counted, often outweigh it.", "The isomer shift is against a source in Pt, from the density at the nucleus by a straight line that is fitted to the measured shifts of 12 sites. It misses those by nearly a fifth of their range, so the shift isn't given as a value."]}, "run_times": {"this_property": ["r²SCAN single point with electric field gradients (10 atoms, 2,431 k-points): 4.8 min on 16 vCPUs (Intel Xeon).", "r²SCAN single point with electric field gradients on a coarser k-mesh as a check (10 atoms, 1,170 k-points): 2.5 min on 16 vCPUs (Intel Xeon).", "r²SCAN single point (10 atoms, 560 k-points): 32 s on 16 vCPUs (AMD EPYC).", "Together these used 2.1 vCPU-hours."]}}